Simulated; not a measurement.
{"formula": "Sr2Ag4Zn5", "space_group": "Fmmm", "property": "Bader charges", "method": {"name": "r²SCAN, with Bader's analysis of the density", "program": "our DFT code", "known_error": "In our tests on over 100 crystals, our DFT code's and VASP's mean charges of an element differed by 0.01 e in the median, and by about 0.3 e at most, in perchlorates, where our DFT code's match a calculation with all the electrons."}, "notes": ["Sites are numbered by element in the order of the structure's list, and are given only where an element's atoms differ by 0.05 e or more.", "A Bader charge is not an oxidation state: in a salt it's usually smaller, and in an alloy it also counts how the atoms share the space.", "Our own script averages the atoms' charges, and gives any maximum of the density on a bond between two like atoms of a non-metal or metalloid to those atoms.", "Electrons between the atoms, as in an electride, count as an atom's unless the density has a maximum there."], "structure": {"cell": {"a": 5.57, "b": 9.658, "c": 17.019}, "sites": [["Sr", "8i", 0, 0, 0.3608], ["Ag", "16m", 0, 0.1618, 0.1276], ["Zn", "4a", 0, 0, 0], ["Zn", "8e", 0.25, 0.25, 0], ["Zn", "8f", 0.25, 0.25, 0.25]], "relaxed_in": "r²SCAN", "starting_structure": "a calculated one from the Alexandria database"}, "values": {"mean_charges_e": {"Sr": 1.38, "Ag": -0.61, "Zn": -0.07}, "charges_of_unlike_sites_e": {"Zn1": -0.04, "Zn2": -0.05, "Zn3": -0.1}, "mean_basin_volumes_Å3": {"Sr": 19.8, "Ag": 23.4, "Zn": 19.2}}, "ground_state": {"method": "r²SCAN", "program": "our DFT code", "energy_above_hull_meV_per_atom": 43, "magnetic_order": "none"}, "run_times": {"this_property": ["Our DFT code, r²SCAN single point with Bader charges (11 atoms, 375 k-points): 41 s on 4 vCPUs (AMD EPYC)."]}}